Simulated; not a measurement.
{"formula": "Mn4Co3Ni", "space_group": "I4/mmm", "property": "relaxed structure and formation energy", "method": {"name": "r²SCAN", "program": "dft", "known_error": "On magnetic metals in our tests, it missed measured formation enthalpies by 0.08 eV per atom and volumes by 2% on average. Its competing phases and elements may have used any of our builds. Put on one zero, their energies agreed within 0.13 meV per atom in nine of ten, but about one magnetic run in fifty ended in another state."}, "notes": ["A learned potential took the relaxation's first steps, and DFT finished it. No distortion of lower symmetry was looked for, except any that an order of spins or orbitals brings, so the crystal may be unstable against one.", "The hull is built from a list of measured and predicted phases of these elements, in the same method. Most of those were relaxed by a learned potential and then loosely by DFT, which in a few left the potential's cell as it was.", "In our tests the cohesive energies of 22 transition metals missed by 0.4 eV per atom on average, and a compound carries its elements' errors in proportion.", "The states at the Fermi level are averaged over about 0.1 eV.", "A label such as Co1 counts that element's sites, in the structure's order.", "r²SCAN puts the magnetic metals Cr, Fe and Co too low in energy beside many of their compounds, so one that has been made can seem unstable, most of all where that element is among its competing phases. In our tests, the formation energies of CoSb, Co₂P, Zr₂Co, HfCo₂, FeGe, FeSi and Cr₃Si lay about 0.1 to 0.2 eV per atom above measured ones, but those of Pt's alloys with Cr or Fe (CrPt₃, FePt, FePt₃ and Fe₃Pt) lay about as far below.", "r²SCAN can give a metal moments that are too large, or that the real one lacks, and can choose the wrong order.", "r²SCAN's large moments on Mn made several metals' volumes over 5% too large in our tests."], "structure": {"cell": {"a": 4.046, "c": 11.446}, "sites": [["Mn", "8g", 0, 0.5, 0.1266], ["Co", "2a", 0, 0, 0], ["Co", "4e", 0, 0, 0.25], ["Ni", "2b", 0, 0, 0.5]], "relaxed_in": "r²SCAN", "before_relaxation": {"source": "a calculated one from the Alexandria database", "space_group": "I4/mmm", "cell": {"a": 4.065, "c": 11.514}, "sites": [["Mn", "8g", 0, 0.5, 0.1266], ["Co", "2a", 0, 0, 0], ["Co", "4e", 0, 0, 0.25], ["Ni", "2b", 0, 0, 0.5]]}}, "values": {"formation_energy_eV_per_atom": -0.178, "energy_above_hull_meV_per_atom": 48, "cohesive_energy_eV_per_atom": 4.15, "band_gap_eV": 0.0, "states_at_fermi_level_per_eV_per_atom": 0.78, "unenhanced_sommerfeld_coefficient_mJ_per_K2_per_mol_of_atoms": 1.84, "density_g_per_cm3": 8.07, "volume_Å3_per_atom": 11.71, "magnetic_order": "ferromagnetic", "kind_of_order_is_decided_in_this_method": true, "net_moment_μB_per_formula_unit": 17.14, "dimensions_of_bonding": 3, "is_polar": false, "nearest_neighbours_Å": {"Mn–Co": 2.47, "Mn–Ni": 2.49}, "neighbours": {"Mn": "6 Co (4 at 2.47 and 2 at 2.49 Å), 2 Ni at 2.49 Å and 6 Mn (1 at 2.82, 4 at 2.86 and 1 at 2.90 Å)", "Co1": "8 Mn at 2.49 Å, 4 Ni at 2.86 Å and 2 Co at 2.86 Å", "Co2": "8 Mn at 2.47 Å, 5 Co at 2.86 Å and 1 Ni at 2.86 Å", "Ni": "8 Mn at 2.49 Å and 6 Co at 2.86 Å"}, "lowest_mixture_of_other_formulas": [{"formula": "Mn8Co3Ni5", "space_group": "Pm-3m", "share_of_atoms": 0.4, "formation_energy_eV_per_atom": -0.282, "structure_is_from": "our own calculations"}, {"formula": "MnCo2", "space_group": "Cmmm", "share_of_atoms": 0.3, "formation_energy_eV_per_atom": -0.151, "structure_is_from": "our own calculations"}, {"formula": "Mn2Co", "space_group": "I4/mmm", "share_of_atoms": 0.3, "formation_energy_eV_per_atom": -0.227, "structure_is_from": "our own calculations"}], "energy_above_that_mixture_meV_per_atom": 48}, "notes_on_the_results": {"notes": ["The formation energy is relative to antiferromagnetic δ-Mn (lower in r²SCAN than its usual form), ferromagnetic fcc Co (lower in r²SCAN than its usual form) and ferromagnetic fcc Ni.", "Another structure of this formula, one built by analogy with a form of Co₃NiBe₄, in space group P4/mmm, lies 3 meV per atom above the crystal, which counts as a tie, and has nearly the same volume."]}, "run_times": {"relaxation_and_ground_state": ["The learned potential PET-OMat, first guess at the structure, which DFT may not use (8 atoms): 8 s on 4 vCPUs (Intel Xeon).", "r²SCAN single point, 16 runs (spin-polarised): from 7 s (8 atoms, 100 k-points) to 37 s (16 atoms, 196 k-points, light settings) on 4 vCPUs, summing to 6.0 min.", "r²SCAN single point, 10 runs (16 atoms, spin-polarised): from 8 s (200 k-points, light settings) to 31 s (432 k-points) on 16 vCPUs, summing to 2.1 min.", "r²SCAN relaxation, 4 runs (spin-polarised): from 12 s (8 atoms, 400 k-points, 5 steps) to 97 s (16 atoms, 200 k-points, 15 steps) on 16 vCPUs, summing to 3.6 min.", "r²SCAN single point with band energies (8 atoms, 864 k-points, bands at 187 k-points, spin-polarised): 15 s on 16 vCPUs (AMD EPYC).", "r²SCAN single point with band energies (8 atoms, 864 k-points, bands at 10 k-points, spin-polarised): 21 s on 4 vCPUs (AMD EPYC).", "Together these used 2.0 vCPU-hours."]}}